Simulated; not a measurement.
{"formula": "La2AcGaN4", "space_group": "Cmcm", "property": "relaxed structure and formation energy", "method": {"name": "r²SCAN", "program": "dft", "known_error": "On compounds other than oxides and halides in our tests, it missed measured formation enthalpies by 0.06 eV per atom and volumes by 1.6% on average."}, "notes": ["A learned potential took the relaxation's first steps, and DFT finished it. No distortion of lower symmetry was looked for, except any that an order of spins or orbitals brings, so the crystal may be unstable against one.", "The values with spin–orbit coupling rest on a further run, with no atom moved. All the others leave it out.", "The hull is built from a list of measured and predicted phases of these elements, in the same method. Most of those were relaxed by a learned potential and then loosely by DFT, which in a few left the potential's cell as it was.", "A label such as N1 counts that element's sites, in the structure's order.", "Our list of phases has no other structure of this formula, so none was compared.", "Actinium has no stable isotope, so this crystal is radioactive."], "caution": "Some of these results are doubtful; see the notes after them.", "values": {"formation_energy_eV_per_atom": -1.23, "energy_above_hull_meV_per_atom": 58, "cohesive_energy_eV_per_atom": 5.4, "band_gap_eV": 0.66, "gap_is_direct": false, "least_direct_gap_eV": 1.07, "density_g_per_cm3": 7.59, "volume_Å3_per_atom": 17.26, "magnetic_order": "none", "formation_energy_with_spin_orbit_eV_per_atom": -1.228, "band_gap_with_spin_orbit_eV": 0.56, "least_direct_gap_with_spin_orbit_eV": 1.04, "dimensions_of_bonding": 3, "is_polar": false, "nearest_neighbours_Å": {"Ga–N": 1.92, "La–N": 2.48, "Ac–N": 2.8}, "neighbours": {"La": "6 N at 2.48 to 2.70 Å, 2 Ga at 3.17 Å, 5 La (1 at 3.39, 2 at 3.61 and 2 at 3.63 Å) and 5 Ac (2 at 4.12, 1 at 4.14 and 2 at 4.22 Å) [LaN₆ octahedron, angles 78 to 96°]", "Ga": "4 N (2 at 1.92 and 2 at 2.18 Å, the nearest two 103° apart), 4 La at 3.17 Å and 3 Ac (2 at 3.31 and 1 at 3.34 Å)", "Ac": "8 N (2 at 2.80, 4 at 2.83 and 2 at 3.35 Å), 3 Ga (2 at 3.31 and 1 at 3.34 Å), 2 Ac at 3.63 Å and 10 La (4 at 4.12, 2 at 4.14 and 4 at 4.22 Å) [1 more N at 3.97 Å]", "N1": "4 La at 2.49 Å and 2 Ac at 3.35 Å", "N2": "2 Ga at 2.18 Å (113° apart), 2 La at 2.64 Å and 2 Ac at 2.80 Å", "N3": "1 Ga at 1.92 Å, 3 La (1 at 2.48 and 2 at 2.70 Å) and 2 Ac at 2.83 Å"}, "shortest_distances_of_other_pairs_Å": {"Ga–Ga": 3.63}, "lowest_mixture_of_other_formulas": [{"formula": "Ac2GaN3", "space_group": "C2/c", "share_of_atoms": 0.375, "formation_energy_eV_per_atom": -1.15, "structure_is_by_analogy": true}, {"formula": "La2GaN3", "space_group": "C2/c", "share_of_atoms": 0.375, "formation_energy_eV_per_atom": -1.264, "structure_is_from": "the Materials Project"}, {"formula": "LaN", "space_group": "I4mm", "share_of_atoms": 0.25, "formation_energy_eV_per_atom": -1.531, "structure_is_from": "our own calculations"}], "energy_above_that_mixture_meV_per_atom": 58}, "structure": {"cell": {"a": 3.635, "b": 12.2, "c": 12.452}, "sites": [["La", "8f", 0, 0.369, 0.0455], ["Ga", "4c", 0, 0.8278, 0.25], ["Ac", "4c", 0, 0.1014, 0.25], ["N", "4a", 0, 0, 0], ["N", "4c", 0, 0.4269, 0.25], ["N", "8f", 0, 0.2702, 0.629]], "relaxed_in": "r²SCAN", "before_relaxation": {"source": "a calculated one from the Alexandria database", "space_group": "Cmcm", "cell": {"a": 3.651, "b": 12.228, "c": 12.458}, "sites": [["La", "8f", 0, 0.3692, 0.0455], ["Ga", "4c", 0, 0.8283, 0.25], ["Ac", "4c", 0, 0.1009, 0.25], ["N", "4a", 0, 0, 0], ["N", "4c", 0, 0.4299, 0.25], ["N", "8f", 0, 0.27, 0.628]]}}, "notes_on_the_results": {"notes": ["With a gap as narrow as this crystal's, r²SCAN can put the wrong valley lowest, as it does in Ge.", "Through its 6 N, La shares edges with 5 La, 2 Ga and 5 Ac, and corners with 3 La (La–N–La 149 to 180°), 1 Ga and 2 Ac. Through its 4 N, Ga shares edges with 4 La and 3 Ac, and corners with 2 La, 2 Ga (Ga–N–Ga 113°) and 2 Ac. Through its 8 N, Ac shares faces with 2 Ac, edges with 10 La and 3 Ga, and corners with 4 La, 2 Ga and 2 Ac.", "The formation energy is relative to double hcp La, α-Ga, fcc Ac and N₂ molecules.", "The LaN in the mixture lies 12 meV per atom below a measured form, which is in space group Fm-3m (COD 1537959).", "No moments survive from a start with parallel spins.", "The band gap is indirect, from the zone-boundary point k = (0.5, 0.5, 0) to the zone-boundary point k = (0, 1, 0). The least direct gap lies at a point near k = (0, 0.89, 0). Here k is in the reciprocal axes of the conventional cell.", "At its size, the gap in r²SCAN is typically 20 to 40% too narrow, by our tests, and can be under half the real one."]}, "run_times": {"relaxation_and_ground_state": ["The learned potential PET-MAD, first guess at the structure, which DFT may not use (16 atoms): 13 s on 4 vCPUs (AMD EPYC).", "r²SCAN single point, 4 runs (16 atoms): from 22 s (48 k-points) to 59 s (48 k-points, spin-polarised) on 4 vCPUs (Intel Xeon), summing to 2.9 min.", "r²SCAN relaxation (16 atoms, 80 k-points, 10 steps): 75 s on 16 vCPUs (Intel Xeon).", "r²SCAN single point with band energies (16 atoms, 80 k-points, bands at 118 k-points): 28 s on 16 vCPUs (Intel Xeon).", "r²SCAN single point with band energies, 2 runs (16 atoms, 80 k-points): 32 s (bands at 15 k-points) and 37 s (bands at 34 k-points) on 4 vCPUs (Intel Xeon).", "r²SCAN+SOC single point with band energies (16 atoms, 48 k-points, bands at 13 k-points): 34 s on 16 vCPUs (AMD EPYC).", "Together these used 53 vCPU-minutes."]}}